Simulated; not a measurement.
{"formula": "MgGeN2", "space_group": "Cm", "property": "point defect", "of": {"defect": "Sb on Ge's site", "site": ["Ge", "2a", 0.4955, 0, 0.5144]}, "method": {"name": "r²SCAN supercell at one k-point, searched from several starting structures in PBEsol, relaxed in VASP, given its energies by single points in our DFT code, corrected for its size, and set against HSE06's band edges", "program": "VASP 6.6.1 for the supercells' structures, with our DFT code for their energies, our DFT code for the band edges and the permittivity, and pydefect 0.10.1 for the correction", "known_error": "Twenty donors' levels were 0.15 eV from measured ones on average, but the seven deeper than 0.1 eV were 0.4 off and the worst 1.4; formation energies were 0.5 eV off for Schottky and Frenkel pairs, nearly all in halides, and a like calculation of neutral oxygen vacancies was 0.8 eV off. All those tests but the oxygen vacancies' had VASP's energies for the supercells, and not our DFT code's. The cells weren't relaxed again in our DFT code, which would usually change the energies only slightly."}, "notes": ["Charges from +1 to −1 were calculated, in a supercell of 80 atoms whose images lie 10.5 Å apart. There, at one mean-value k-point, away from Γ, VASP relaxed twelve defect structures with PBEsol, and then, with r²SCAN, the best at each charge that the defect held. A relaxation stops, often at its first step in the second functional, once it is predicted to gain under 4 meV more in the first or 8 meV in the second, and that gain is counted. One that runs out of steps may have up to 50 meV left. The size correction (after Kumagai and Oba) uses a static permittivity of 7.8 to 10.1 by axis. Of two sites it is on the one that is lowest at a charge of +1, by 0.13 eV in PBEsol. Its other charges were started only there, and on another site its levels may differ.", "The remaining notes are on the crystal's structure and ground state.", "The gap in r²SCAN is typically 20 to 30% too narrow, by our tests."], "caution": "Some of these results are doubtful; see the notes after them.", "values": {"host_band_gap_eV": 2.76, "stable_charges": [1, 0], "further_charges_may_be_stable": true, "transition_levels": [{"charges": "+1/0", "above_valence_band_eV": null, "below_conduction_band_eV": null}], "formation_energy_with_fermi_level_at_valence_band_top_eV": {"+1": 0.56, "0": null, "-1": 5.55}, "formation_energy_with_fermi_level_in_mid_gap_eV": 1.94, "growth_for_these_energies": {"chemical_potentials_from_elements_at_0_K_eV": {"Sb": 0.0, "Ge": 0.0}, "in_equilibrium_with": ["elemental Ge", "elemental Sb", "solid Mg₃N₂ from the Materials Project"]}, "unpaired_electrons": {"+1": 0, "0": 1}}, "structure": {"cell": {"a": 10.547, "b": 3.149, "c": 5.738, "beta": 98.56}, "sites": [["Mg", "2a", 0, 0, 0], ["Mg", "2a", 0.2491, 0, 0.7536], ["Ge", "2a", 0.4955, 0, 0.5144], ["Ge", "2a", 0.7463, 0, 0.2661], ["N", "2a", 0.2004, 0, 0.0944], ["N", "2a", 0.4428, 0, 0.7956], ["N", "2a", 0.6728, 0, 0.5405], ["N", "2a", 0.9296, 0, 0.3325]], "relaxed_in": "r²SCAN", "starting_structure": "a calculated one from the Alexandria database"}, "ground_state": {"method": "r²SCAN", "program": "our DFT code", "energy_above_hull_meV_per_atom": 99, "magnetic_order": "none"}, "notes_on_the_results": {"notes": ["Aligned by the mean electrostatic potential, HSE06's valence-band top lies 0.62 eV below r²SCAN's, and its conduction-band bottom 0.19 eV above r²SCAN's, whose gap is 1.94 eV with the supercell's settings. Unless it is said below, a deep level stays put while those edges move, so its depth changes by that edge's shift.", "The formation energies and levels are from single points in our DFT code with r²SCAN, at the same k-point, on the structures that VASP relaxed: the perfect cell's and the defect's at charges of +1, 0 and −1, and also as the trapped electron distorts it. The elements' energies are our DFT code's too, as the chemical potentials are. The structures, the spins, the orbitals that decide which states count and the relaxation that follows a capture are VASP's. So are r²SCAN's own gap and band edges above.", "It isn't known whether the defect can turn negative.", "At a charge of +1, it has 4 N at 1.93 to 2.05 Å, where Ge had 4 N at 1.78 to 1.96 Å. At a charge of 0 the defect has the localised electron. 25% of its orbital is on one Sb, with 50% in all on three N nearby. The Sb's 4 bonds to N, of 1.93 to 2.05 Å, lengthen by between 0.04 and 0.13 Å.", "By these energies the crystal can't form from N₂ at 1000 K and 1 bar (−1.03 eV for N), so the growth that needs the least of that gas is taken, whether or not it is the best.", "The following capture's numbers are only for information, and aren't settled, since the energy of one of its two charges isn't. At a charge of 0 the defect can capture a hole from the valence-band top, which frees 2.11 eV. The atoms then move, by 2.8 amu^½ Å in mass-weighted distance, and give 1.03 eV to phonons, so the emission peaks at 1.08 eV. Of that relaxation, 0.18 eV is the correction for the cell's size, mostly for the ions' polarisation beyond it. The motion and its forces are only those within the cell. By the forces that set off that motion, the phonons' mean energy is 61 meV, and so the Huang–Rhys factor is 17. That makes the band 0.59 eV wide at half its height in the cold, and 0.65 eV at 300 K. The two states' parabolas cross 0.29 eV up, which is the classical barrier to capture without light. Any error in HSE06's gap passes into these energies.", "At a charge of 0 the electron is loosely trapped. In our tests such ones came out up to 1.1 eV deeper than in HSE06, so that charge's energy and levels aren't settled.", "These numbers aren't settled, and are only for information. With the Fermi level at the valence-band top, the formation energy came out at 2.67 eV at a charge of 0. A localised carrier's energy is from an orbital of the distorted cell without it, and moves with its band edge from r²SCAN to HSE06. Counted from the valence-band top, the runs put the level (+1/0) at 2.11 eV.", "Only the nearest neighbours are listed, so longer bonds may be left out. HSE06 often makes so wide a gap too narrow, by a few tenths of an eV or, in the widest, by over 2 eV, so levels may lie further from one edge or both than is given, and one just inside the true gap may be missed. The edges' error also passes into the formation energies of charged states, and of those with a shallow or localised carrier.", "The remaining notes are on the crystal's structure and ground state.", "The crystal lies 99 meV per atom above another structure of this formula, one from the Materials Project in space group Pna2_1."]}, "run_times": {"this_property": ["Our DFT code, r²SCAN single point (8 atoms, 96 k-points): 9 s on 4 vCPUs (Intel Xeon).", "Our DFT code, HSE06 single point with band energies (8 atoms, 96 k-points, bands at 2 k-points): 14 min on 16 vCPUs (Intel Xeon).", "Our DFT code, r²SCAN single point with band energies (8 atoms, 225 k-points, bands at 4 k-points): 12 s on 4 vCPUs (Intel Xeon).", "Our DFT code, r²SCAN DFPT Γ-point phonons, permittivity and Born charges with their ground state (8 atoms, 160 k-points, further k-points of its own for the field's response): 42 s on 16 vCPUs (Intel Xeon).", "pydefect, finite-size charge corrections, 17 runs: 2 to 3 s each on 4 vCPUs (AMD EPYC), summing to 38 s.", "Our DFT code, r²SCAN single point, 5 runs (80 atoms, 1 k-point): from 48 s (charged cell) to 2.1 min (spin-polarised) on 4 vCPUs (Intel Xeon), summing to 5.9 min.", "Our DFT code, r²SCAN single point with band energies (8 atoms, 225 k-points, bands at 20 k-points): 27 s on 4 vCPUs (Intel Xeon).", "Its runs, timed or not, include those on the perfect crystal, and any on an element, but not those behind its hull of competing phases."]}}